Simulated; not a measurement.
{"material": "ZrO2, as a (111) film at +3% biaxial strain", "series": ["Fluorite oxides, in a cell of 32 formula units, as a (111) film at +3% strain: the host changes", "ZrO2, in a cell of 32 formula units, as a film at +3% strain: the film's plane changes", "ZrO2, in a cell of 32 formula units, as a (111) film: the strain changes"], "method": "Plane-wave PAW DFT in our DFT code, with static nuclei, in a neutral periodic cell of 32 formula units, Zr32O64. Structures were searched with the learned potential PET-MAD, which also proposed the steps, and relaxed on r²SCAN+rVV10's forces at the k-point (¼, ¼, ¼). Values in r²SCAN, PBEsol and LDA are each relaxed again in that functional, on its own lattice, and HSE06's are single points on the r²SCAN+rVV10 structures. Energies, gaps and charges are taken on four k-points that include Γ, after a search for lower electronic states, which also tries spin in the main method, and in the others if the gap is narrow. A gap is between the last filled and the first empty level there, a defect's included. The smooth cutoff is centred at 570 eV, or 510 eV in HSE06. The film is a bulk cell with no surfaces, whose plane is held at this strain from the same composition's stress-free polar phase (positive is tensile). It can stretch and shear out of that plane. The polar phase's long axis is a, its polar and spacer layers alternate along b, and its polar axis is c. Space groups are those of the pure oxides. The starting state was tested for a plateau by relaxing its atoms further, towards 0.001 eV/Å, and then its cell if they moved, and any fall of over 0.5 meV per formula unit was kept. The reversed states and any minimum on a route weren't tested so. Coordinations are Hoppe's effective ones, with their weighted bond lengths. Uniform reversal is a climbing elastic band on which the rows of anions along c are held in step, as is the ions' net shift along a and b. The atoms are otherwise free. A barrier is its top over the starting state. That top wasn't tested for a second unstable direction, so a lower way may lie beside it. The polarisation is half the charge that a reversal moves along c, by Berry phases. Those phases, and the images' and the reversed state's energies, are at (¼, ¼, ¼). The steepest slope is the field along c at which the band's own path would run downhill throughout. Nothing is relaxed in a field, so it only estimates the intrinsic coercive field. Real films switch by nuclei and moving walls, at lower fields. The free path holds no atoms, and its barrier depends on the cell's size. It was searched with PET-MAD, on which its way between the saddles rests. The other methods have only the saddle that is highest in the main one.", "known_errors": ["The checks against measurements give mean differences, for r²SCAN+rVV10 unless another method is named. Our marks were set beforehand. A value's is in brackets, and changes between compositions or stresses have to be within 50% of their size, with 80% going the right way.", "The polarisation by the tetragonal route, against spontaneous ones inferred from Y-doped HfO2 films: 12% off on 3 values (mark 20%). This met our marks.", "That polarisation, against √3 times the remanent one of (111) HfO2 films with Ce, Y or Zr: 2.1 times as large on 5 values (mark 20%); the changes are 46% off; 2 of 2 go the right way. This missed our marks. A remanent value counts only the part of a film that is polar and switches.", "The steepest slope of a uniform reversal's energy against its polarisation, on the route where it's least, against the coercive fields along c of (111) HfO2 films with Ce, Y or Zr: 7.7 times as large on 5 values (mark 50%). This missed our marks. Films switch by nuclei and moving walls.", "Barriers have no measured values. Other dopants weren't checked, nor the effects of vacancies or strain.", "VASP's r²SCAN+rVV10 differs by 4% on 22 barriers (of 74 meV per formula unit on average).", "In undoped crystals, on 24 barriers (of 106 meV per formula unit on average), the differences from the RPA are 5% for r²SCAN+rVV10, 7% for r²SCAN, 5% for PBEsol, 9% for LDA and 12% for HSE06.", "The free path is searched twice, the second time harder, and the lower sound one is kept. ", "Our DFT code warns that the Berry phases' mesh is coarse, but 2×2×4 k-points changed 15 polarisations by 0.3% at most.", "Another quasi-random arrangement of the dopants changed 48 uniform barriers by 11% on average, and 37 meV per formula unit at most."], "starting_state": {"r²SCAN+rVV10": {"a_b_c_A": [5.344, 5.125, 5.13], "angles_deg": [92.2, 92.1, 91.9], "volume_per_cation_site_A3": 35.05, "by_element": {"Zr": {"coordination": 6.5, "bond_A": 2.153, "bader_charge_e": 2.69}, "O": {"coordination": 3.3, "bond_A": 2.154, "bader_charge_e": -1.35}}, "mean_anion_shifts_from_fluorite_A": {"tetragonal_along_a": 0.376, "polar_along_c": 0.239, "antipolar_along_c": 0.239}, "mean_stress_in_the_plane_GPa": 8.2}, "gap_eV": {"r²SCAN+rVV10": 4.38, "HSE06": 5.5}}, "uniform_reversal": {"by the tetragonal structure": {"motion": "The threefold oxygens go back through their fluorite sites, and the same layers end polar.", "barrier_meV_per_formula_unit": {"r²SCAN+rVV10": 16.2, "r²SCAN": 13.4, "PBEsol": 16.0, "LDA": 16.9, "HSE06": 12.8}, "polarisation_uC_per_cm2": {"r²SCAN+rVV10": 42.5, "r²SCAN": 38.9, "PBEsol": 43.6, "LDA": 47.1}, "steepest_slope_as_a_field_there_and_back_MV_per_cm": {"r²SCAN+rVV10": [4.8, 4.8], "r²SCAN": [3.7, 3.2], "PBEsol": [4.8, 4.8], "LDA": [5.2, 5.2]}, "reversed_state's_energy_meV_per_formula_unit": {"r²SCAN+rVV10": 0.0, "r²SCAN": 0.0, "PBEsol": 0.0, "LDA": 0.0}, "r²SCAN+rVV10": {"tetragonal_minimum": "none, so the band may pass by other structures", "polarisation_normal_to_the_film_uC_per_cm2": 23.9, "anions'_mean_travel_against_the_cations_A": 0.478, "effective_charge_of_an_anion_over_that_travel_e": -1.95, "images": {"charge_switched_uC_per_cm2": [0.0, 6.7, 13.6, 20.9, 26.5, 37.0, 42.4, 48.3, 58.5, 64.2, 71.3, 78.2, 85.0], "energy_meV_per_formula_unit": [0.0, 3.8, 10.8, 15.4, 16.1, 13.0, 10.9, 13.0, 16.1, 15.4, 10.9, 3.8, 0.0], "largest_force_left_eV_per_A": 0.03}}, "top": {"r²SCAN+rVV10": {"a_b_c_A": [5.299, 5.146, 5.122], "angles_deg": [92.0, 92.7, 92.2], "volume_per_cation_site_A3": 34.83, "by_element": {"Zr": {"coordination": 6.1, "bond_A": 2.134, "bader_charge_e": 2.69}, "O": {"coordination": 3.1, "bond_A": 2.136, "bader_charge_e": -1.35}}, "mean_anion_shifts_from_fluorite_A": {"tetragonal_along_a": 0.338, "polar_along_c": 0.087, "antipolar_along_c": 0.107}, "mean_stress_in_the_plane_GPa": 4.9}, "gap_eV": {"r²SCAN+rVV10": 4.54, "HSE06": 5.66}}}, "with the layers changing roles": {"motion": "The spacer layers turn polar as the polar ones turn into spacers. Halfway is the Pbcn structure, or the tetragonal one where the antipolar shift vanishes.", "barrier_meV_per_formula_unit": {"r²SCAN+rVV10": 62.1, "r²SCAN": 39.0, "PBEsol": 63.2, "HSE06": 22.2}, "HSE06_along_the_band": {"about": "The r²SCAN+rVV10 top is image 6, where the start is 0. HSE06 was run on each inner image whose r²SCAN+rVV10 energy over the start is positive and exceeds 80% of HSE06's at that top, and its highest counts as its top. Its own path wasn't relaxed.", "energy_by_image_meV_per_formula_unit": {"2": 11.8, "3": 21.1, "4": 22.2, "5": 16.1, "6": 10.4, "7": 15.9, "8": 22.1, "9": 21.1, "10": 11.7}}, "another_way": "In r²SCAN+rVV10 this band keeps an antipolar shift halfway, as the Pbcn structure does. A second band to the same state, begun by the tetragonal structure, has a barrier of 16.0 meV per formula unit. So this route's other values aren't for the lowest way to that state.", "polarisation_uC_per_cm2": {"r²SCAN+rVV10": 42.5, "r²SCAN": 38.9, "PBEsol": 43.6, "LDA": 47.1}, "steepest_slope_as_a_field_there_and_back_MV_per_cm": {"r²SCAN+rVV10": [12.8, 12.7], "r²SCAN": [10.0, 10.0], "PBEsol": [13.0, 13.0]}, "reversed_state's_energy_meV_per_formula_unit": {"r²SCAN+rVV10": 0.0, "r²SCAN": 0.0, "PBEsol": 0.0, "LDA": 0.0}, "no_field": "In LDA the band takes another way, or is too irregular for one.", "antipolar_shift_near_halfway_A": {"r²SCAN+rVV10": 0.32, "r²SCAN": 0.35, "PBEsol": 0.32, "LDA": 0.03}, "r²SCAN+rVV10": {"polarisation_normal_to_the_film_uC_per_cm2": 23.9, "anions'_mean_travel_against_the_cations_A": 0.478, "effective_charge_of_an_anion_over_that_travel_e": -1.95, "images": {"charge_switched_uC_per_cm2": [0.0, 7.7, 15.5, 23.0, 30.0, 36.4, 42.7, 48.7, 55.1, 62.1, 69.5, 77.3, 85.0], "energy_meV_per_formula_unit": [0.0, 7.4, 26.5, 46.2, 58.4, 62.1, 62.2, 62.1, 58.2, 46.0, 26.2, 7.3, 0.0], "largest_force_left_eV_per_A": 0.03}}, "top": {"r²SCAN+rVV10": {"a_b_c_A": [5.566, 5.069, 5.216], "angles_deg": [91.8, 88.7, 90.0], "volume_per_cation_site_A3": 36.76, "by_element": {"Zr": {"coordination": 5.7, "bond_A": 2.104, "bader_charge_e": 2.7}, "O": {"coordination": 2.9, "bond_A": 2.104, "bader_charge_e": -1.35}}, "mean_anion_shifts_from_fluorite_A": {"tetragonal_along_a": 0.51, "polar_along_c": -0.001, "antipolar_along_c": 0.319}, "mean_stress_in_the_plane_GPa": 3.5}, "gap_eV": {"r²SCAN+rVV10": 4.93, "HSE06": 6.07}}}, "across the cation planes": {"motion": "The threefold oxygens go on through a plane of cations, by the Pbcm structure. That moves charge the opposite way to the other two routes.", "barrier_meV_per_formula_unit": {"r²SCAN+rVV10": 162.8, "r²SCAN": 177.0, "PBEsol": 164.8, "LDA": 165.6, "HSE06": 196.5}, "polarisation_uC_per_cm2": {"r²SCAN+rVV10": 74.7, "r²SCAN": 77.7, "PBEsol": 74.3, "LDA": 72.7}, "steepest_slope_as_a_field_there_and_back_MV_per_cm": {"r²SCAN+rVV10": [14.9, 14.9], "r²SCAN": [15.6, 15.6], "PBEsol": [15.3, 15.3], "LDA": [15.9, 16.0]}, "reversed_state's_energy_meV_per_formula_unit": {"r²SCAN+rVV10": 0.0, "r²SCAN": 0.0, "PBEsol": 0.0, "LDA": -0.1}, "r²SCAN+rVV10": {"polarisation_normal_to_the_film_uC_per_cm2": 42.1, "anions'_mean_travel_against_the_cations_A": 0.804, "effective_charge_of_an_anion_over_that_travel_e": -2.03, "images": {"charge_switched_uC_per_cm2": [0.0, 9.9, 22.2, 37.7, 55.5, 74.7, 94.0, 111.8, 127.3, 139.7, 149.5], "energy_meV_per_formula_unit": [0.0, 8.9, 39.3, 88.7, 139.5, 162.0, 139.5, 88.7, 39.2, 8.9, 0.0], "largest_force_left_eV_per_A": 0.04}}, "top": {"r²SCAN+rVV10": {"a_b_c_A": [5.376, 5.064, 5.083], "angles_deg": [93.4, 92.2, 92.2], "volume_per_cation_site_A3": 34.48, "by_element": {"Zr": {"coordination": 5.9, "bond_A": 2.139, "bader_charge_e": 2.67}, "O": {"coordination": 3.0, "bond_A": 2.127, "bader_charge_e": -1.34}}, "mean_anion_shifts_from_fluorite_A": {"tetragonal_along_a": 0.353, "polar_along_c": 0.635, "antipolar_along_c": 0.635}, "mean_stress_in_the_plane_GPa": 10.6}, "gap_eV": {"r²SCAN+rVV10": 4.4, "HSE06": 5.36}}}}, "easiest_uniform_route": {"r²SCAN+rVV10": "with the layers changing roles or by the tetragonal structure (within 2 meV)", "note": "r²SCAN+rVV10 counts the second band with the layers changing roles. The other methods have only the first bands."}, "lowest_free_path_found": {"search": "PET-MAD relaxed 14 paths, towards 3 reversed states. The one that was kept, by its r²SCAN+rVV10 top, began as the route by the tetragonal structure, taken as a moving front. It has 3 high summits in PET-MAD, of which r²SCAN+rVV10 refined 2. No path began from the second, lower band with the layers changing roles, which might have led to a lower one.", "barrier_meV_per_formula_unit": {"r²SCAN+rVV10": 11.1, "r²SCAN": 11.7, "PBEsol": 10.6, "LDA": 9.4, "HSE06": 11.0}, "r²SCAN+rVV10": {"barrier_eV_per_cell": 0.36, "barrier_over_the_lowest_uniform_one": 0.69, "rows_of_oxygen_at_the_top": {"under a fifth of the way": 0, "on their way": 8, "over four fifths of the way": 0}}, "top": {"r²SCAN+rVV10": {"a_b_c_A": [5.29, 5.131, 5.128], "angles_deg": [92.1, 92.7, 92.5], "volume_per_cation_site_A3": 34.7, "by_element": {"Zr": {"coordination": 6.1, "bond_A": 2.135, "bader_charge_e": 2.69}, "O": {"coordination": 3.1, "bond_A": 2.136, "bader_charge_e": -1.34}}, "mean_anion_shifts_from_fluorite_A": {"tetragonal_along_a": 0.331, "polar_along_c": -0.097, "antipolar_along_c": -0.064}, "mean_stress_in_the_plane_GPa": 4.9}, "gap_eV": {"r²SCAN+rVV10": 4.6, "HSE06": 5.73}}}, "changes": {"from": "ZrO2, as a (111) film at 0% biaxial strain", "the barrier to uniform reversal by the tetragonal structure, in meV per formula unit": {"r²SCAN+rVV10": -26.5, "r²SCAN": -27.8, "PBEsol": -26.0, "LDA": -22.9, "HSE06": -28.4, "methods_agree_on_the_sign": "yes"}, "the barrier to uniform reversal with the layers changing roles, in meV per formula unit": "Not compared, as the two cases' bands pass by different structures halfway.", "the barrier to uniform reversal across the cation planes, in meV per formula unit": {"r²SCAN+rVV10": 29.8, "r²SCAN": 31.6, "PBEsol": 26.5, "LDA": 28.4, "HSE06": 30.0, "methods_agree_on_the_sign": "yes"}, "the barrier on the lowest free path found, in meV per formula unit": {"r²SCAN+rVV10": -31.3, "r²SCAN": -29.3, "PBEsol": -31.1, "LDA": -30.0, "HSE06": -29.9, "methods_agree_on_the_sign": "yes", "note": "The two paths lead to different reversed states, by different routes, which the methods can rank differently."}, "the polarisation that reverses by the tetragonal structure, in μC/cm²": {"r²SCAN+rVV10": -11.2, "r²SCAN": -12.8, "PBEsol": -10.9, "LDA": -9.3, "methods_agree_on_the_sign": "yes"}, "the polarisation that reverses across the cation planes, in μC/cm²": {"r²SCAN+rVV10": 8.3, "r²SCAN": 9.9, "PBEsol": 8.1, "LDA": 6.6, "methods_agree_on_the_sign": "yes"}}, "r²SCAN+rVV10_structure_at_the_top_by_the_tetragonal_structure": {"cell_A": [[10.595, -0.139, -0.231], [-0.263, 10.286, -0.231], [-0.263, -0.139, 10.239]], "fractional_positions": {"Zr": "0.0077 0.0086 0.0107; 0.0077 0.0086 0.5107; 0.9947 0.2532 0.2667; 0.9947 0.2532 0.7667; 0.0077 0.5086 0.0107; 0.0077 0.5086 0.5107; 0.9947 0.7532 0.2667; 0.9947 0.7532 0.7667; 0.2398 0.9943 0.2580; 0.2398 0.9943 0.7580; 0.2581 0.2403 0.0041; 0.2581 0.2403 0.5041; 0.2398 0.4943 0.2580; 0.2398 0.4943 0.7580; 0.2581 0.7403 0.0041; 0.2581 0.7403 0.5041; 0.5077 0.0086 0.0107; 0.5077 0.0086 0.5107; 0.4947 0.2532 0.2667; 0.4947 0.2532 0.7667; 0.5077 0.5086 0.0107; 0.5077 0.5086 0.5107; 0.4947 0.7532 0.2667; 0.4947 0.7532 0.7667; 0.7398 0.9943 0.2580; 0.7398 0.9943 0.7580; 0.7581 0.2403 0.0041; 0.7581 0.2403 0.5041; 0.7398 0.4943 0.2580; 0.7398 0.4943 0.7580; 0.7581 0.7403 0.0041; 0.7581 0.7403 0.5041", "O": "0.1570 0.1267 0.1324; 0.1033 0.1275 0.3827; 0.1570 0.1267 0.6324; 0.1033 0.1275 0.8827; 0.0808 0.3876 0.1543; 0.1580 0.3804 0.4015; 0.0808 0.3876 0.6543; 0.1580 0.3804 0.9015; 0.1570 0.6267 0.1324; 0.1033 0.6275 0.3827; 0.1570 0.6267 0.6324; 0.1033 0.6275 0.8827; 0.0808 0.8876 0.1543; 0.1580 0.8804 0.4015; 0.0808 0.8876 0.6543; 0.1580 0.8804 0.9015; 0.4052 0.1220 0.1326; 0.3551 0.1166 0.3837; 0.4052 0.1220 0.6326; 0.3551 0.1166 0.8837; 0.3335 0.3615 0.1548; 0.4074 0.3625 0.4047; 0.3335 0.3615 0.6548; 0.4074 0.3625 0.9047; 0.4052 0.6220 0.1326; 0.3551 0.6166 0.3837; 0.4052 0.6220 0.6326; 0.3551 0.6166 0.8837; 0.3335 0.8615 0.1548; 0.4074 0.8625 0.4047; 0.3335 0.8615 0.6548; 0.4074 0.8625 0.9047; 0.6570 0.1267 0.1324; 0.6033 0.1275 0.3827; 0.6570 0.1267 0.6324; 0.6033 0.1275 0.8827; 0.5808 0.3876 0.1543; 0.6580 0.3804 0.4015; 0.5808 0.3876 0.6543; 0.6580 0.3804 0.9015; 0.6570 0.6267 0.1324; 0.6033 0.6275 0.3827; 0.6570 0.6267 0.6324; 0.6033 0.6275 0.8827; 0.5808 0.8876 0.1543; 0.6580 0.8804 0.4015; 0.5808 0.8876 0.6543; 0.6580 0.8804 0.9015; 0.9052 0.1220 0.1326; 0.8551 0.1166 0.3837; 0.9052 0.1220 0.6326; 0.8551 0.1166 0.8837; 0.8335 0.3615 0.1548; 0.9074 0.3625 0.4047; 0.8335 0.3615 0.6548; 0.9074 0.3625 0.9047; 0.9052 0.6220 0.1326; 0.8551 0.6166 0.3837; 0.9052 0.6220 0.6326; 0.8551 0.6166 0.8837; 0.8335 0.8615 0.1548; 0.9074 0.8625 0.4047; 0.8335 0.8615 0.6548; 0.9074 0.8625 0.9047"}}, "notes_on_the_results": {"doubts": ["In LDA the band with the layers changing roles settled on another way than in r²SCAN+rVV10, so its top (16.4 meV per formula unit) isn't counted as this route's barrier."]}, "run_times": ["tighter r²SCAN+rVV10 relaxations of the phases in our DFT code, 6 runs (96 atoms): 43 to 324 s each on 8 vCPUs (AMD EPYC, Intel Xeon).", "one route's r²SCAN+rVV10 relaxations and elastic bands in our DFT code, with starts and steps from PET-MAD, 3 runs (96 atoms): 712 to 881 s each on 4 vCPUs (AMD EPYC).", "a search for paths with PET-MAD, and its r²SCAN+rVV10 saddles in our DFT code (96 atoms): 796 s on 8 vCPUs (AMD EPYC).", "a search for paths with PET-MAD, and its r²SCAN+rVV10 saddles in our DFT code (96 atoms): 817 s on 16 vCPUs (AMD EPYC).", "r²SCAN+rVV10 single points in our DFT code, with a search for lower electronic states and Bader charges (96 atoms): 808 s on 16 vCPUs (Intel Xeon).", "the phases, bands and saddle relaxed again in r²SCAN, in our DFT code, with steps from PET-MAD (96 atoms): 1,701 s on 8 vCPUs (Intel Xeon).", "tighter r²SCAN relaxations of the phases in our DFT code (96 atoms): 338 s on 8 vCPUs (Intel Xeon).", "r²SCAN single points in our DFT code, with a search for lower electronic states (96 atoms): 384 s on 16 vCPUs (Intel Xeon).", "the phases, bands and saddle relaxed again in PBEsol, in our DFT code, with steps from PET-MAD (96 atoms): 727 s on 8 vCPUs (AMD EPYC).", "tighter PBEsol relaxations of the phases in our DFT code (96 atoms): 152 s on 8 vCPUs (Intel Xeon).", "PBEsol single points in our DFT code, with a search for lower electronic states (96 atoms): 74 s on 16 vCPUs (AMD EPYC).", "the phases, bands and saddle relaxed again in LDA, in our DFT code, with steps from PET-MAD (96 atoms): 2,898 s on 8 vCPUs (Intel Xeon).", "tighter LDA relaxations of the phases in our DFT code (96 atoms): 347 s on 8 vCPUs (Intel Xeon).", "LDA single points in our DFT code, with a search for lower electronic states (96 atoms): 139 s on 16 vCPUs (Intel Xeon).", "HSE06 single points in our DFT code, with a search for lower electronic states (96 atoms): 2,856 s on 16 vCPUs (Intel Xeon 6975P-C).", "r²SCAN+rVV10 single points in our DFT code, with a search for lower electronic states and Berry phases (96 atoms): 630 s on 16 vCPUs (AMD EPYC).", "r²SCAN single points in our DFT code, with a search for lower electronic states and Berry phases (96 atoms): 1,679 s on 16 vCPUs (Intel Xeon).", "PBEsol single points in our DFT code, with a search for lower electronic states and Berry phases (96 atoms): 230 s on 16 vCPUs (AMD EPYC).", "LDA single points in our DFT code, with a search for lower electronic states and Berry phases (96 atoms): 438 s on 16 vCPUs (Intel Xeon).", "one route's r²SCAN+rVV10 relaxations and elastic bands in our DFT code, with starts and steps from PET-MAD (96 atoms): 1,322 s on 8 vCPUs (Intel Xeon).", "r²SCAN+rVV10 single points in our DFT code, with a search for lower electronic states (96 atoms): 172 s on 8 vCPUs (AMD EPYC).", "HSE06 single points in our DFT code, with a search for lower electronic states (96 atoms): 60 s on one H100."]}